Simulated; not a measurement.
{"formula": "RbIrS2", "space_group": "R3m", "property": "spin–orbit splittings at the band edges", "method": {"name": "r²SCAN with spin–orbit coupling", "program": "dft", "known_error": "In our tests on 11 semiconductors with no atom heavier than tellurium, r²SCAN's split-off energies were typically 5% under the measured ones (in Carrier and Wei, arXiv:cond-mat/0403409), while its gaps are usually too narrow, and its spin splittings have had only one test against measurement (Sakano et al., arXiv:1205.3005)."}, "notes": ["The bands, and so the gap, were made self-consistent with spin–orbit coupling, with no atom moved.", "Coordinates of k are in the reciprocal axes of the conventional cell.", "The remaining notes are on the crystal's structure and ground state.", "The gap in r²SCAN is typically 20 to 30% too narrow, by our tests."], "structure": {"cell": {"a": 3.715, "c": 21.324}, "sites": [["Rb", "3a", 0, 0, 0], ["Ir", "3a", 0, 0, 0.1699], ["S", "3a", 0, 0, 0.555], ["S", "3a", 0, 0, 0.7836]], "relaxed_in": "r²SCAN", "starting_structure": "a calculated one from the Alexandria database"}, "values": {"r²SCAN_gap_without_the_coupling_eV": 1.53, "r²SCAN_gap_with_the_coupling_eV": 1.51, "valence_top_at": "near k = (0.01, 0.17, 1.25)", "conduction_bottom_at": "near k = (0, 0.24, 0.9)", "valence_spin_splitting_meV": 14, "conduction_spin_splitting_meV": 39}, "ground_state": {"method": "r²SCAN", "program": "dft", "energy_above_hull_meV_per_atom": 6, "magnetic_order": "none"}, "notes_on_the_results": {"notes": ["Without the coupling, neither edge is a threefold level that lies clear of the other bands, so no split-off energy is given.", "Spins at the valence edge: the band's two branches lie 14 meV apart. The edge is a valley away from the k-points at which time reversal makes them meet, so it has no linear coefficient.", "Spins at the conduction edge: the band's two branches lie 39 meV apart. The edge is a valley away from the k-points at which time reversal makes them meet, so it has no linear coefficient.", "The remaining notes are on the crystal's structure and ground state.", "The crystal lies 6 meV per atom above another structure of this formula, one from OQMD in space group R-3m."]}, "run_times": {"this_property": ["r²SCAN+SOC single point with band energies (4 atoms, 108 k-points, with a search for the band edges over many further k-points): 21 s on 4 vCPUs (Intel Xeon)."]}}